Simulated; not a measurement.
{"formula": "Na2ScCrS4", "space_group": "P2/m", "property": "magnetic ordering temperature, exchange couplings and magnons", "method": {"name": "r²SCAN fit to collinear orders' energies, with a classical Monte Carlo", "program": "The DFT code and UppASD 6.0.2", "known_error": "On insulators in our tests, it came within a quarter of the measured ordering temperature for 8 of 17, and was mostly too high."}, "notes": ["The couplings are from the energies of collinear orders, with the relaxed crystal held. 16 runs were made, in cells of up to 32 atoms. The k-meshes have 18 to 36 points.", "The Curie–Weiss temperature is much rougher than an ordering temperature, and can have the wrong sign where couplings compete.", "A coupling's neighbours are the number of such pairs that an atom of its first site has, on average.", "With the same couplings, quantum spins S would have mean-field and Curie–Weiss temperatures (S + 1)/S times as large as these classical ones.", "For Cr, Mn, Fe and Ni, r²SCAN's couplings are about 1.2 to 2.2 times too strong (judging by Alaei et al., arXiv:2504.15764). Classical spins order too low, which partly hides that in the temperature.", "The remaining notes are on the crystal's structure and ground state.", "r²SCAN can choose the wrong magnetic order, or give one to a crystal that really has none."], "caution": "Some of these results are doubtful; see the notes after them.", "structure": {"cell": {"a": 6.326, "b": 3.67, "c": 6.879, "beta": 108.04}, "sites": [["Na", "1a", 0, 0, 0], ["Na", "1e", 0.5, 0.5, 0], ["Sc", "1f", 0, 0.5, 0.5], ["Cr", "1g", 0.5, 0, 0.5], ["S", "2m", 0.2498, 0, 0.7141], ["S", "2n", 0.2775, 0.5, 0.2941]], "relaxed_in": "r²SCAN", "starting_structure": "a calculated one from the Alexandria database"}, "values": {"neel_temperature_K": 27, "mean_field_temperature_K": 86, "curie_weiss_temperature_K": 52, "model_keeps_the_order": true, "magnon_bandwidth_meV": 30, "fastest_magnon_speed_km_per_s": 3.0, "mean_spins_with_what_they_induce_μB": {"Cr": 3.0}, "chief_couplings": [{"pair": "Cr–Cr", "distance_Å": 3.67, "neighbours": 2, "spins": "parallel", "J_meV": 10.2}, {"pair": "Cr–Cr", "distance_Å": 7.31, "neighbours": 4, "spins": "opposed", "J_meV": -1.1}, {"pair": "Cr–Cr", "distance_Å": 7.34, "neighbours": 2, "spins": "parallel", "J_meV": -1.3}]}, "ground_state": {"method": "r²SCAN", "program": "dft", "energy_above_hull_meV_per_atom": 24, "magnetic_order": "antiferromagnetic"}, "notes_on_the_results": {"notes": ["They are fitted to E = −Σ J e·e over pairs of unit vectors, so a positive J favours parallel spins. There are 5 couplings, out to 7.3 Å, which take in those of longer bonds. Of the couplings, 2 are too small to tell from none, and taken as none. The fit misses the energies by 0.25 meV per spin, where those energies span 25 meV per spin.", "All of one atom's couplings add up to: Cr +22.3 meV. In such a sum each counts as positive where it favours this order. In the model, parallel spins lie 4.5 meV per spin above this order, with the structure held.", "In the model this order is stable against every small turn, so no spiral, canting or other order lies lower.", "In one direction its order has next to no stiffness, since its layers or chains are hardly coupled or since couplings cancel, and a lone layer or chain of such spins never quite orders. So the Monte Carlo's figure is only an estimate: the temperature at which the order spreads across the finite sample that was simulated, or across one of its layers. Whether and where the real crystal orders would depend on its anisotropy and on quantum fluctuations, which are left out.", "The magnons are from linear spin-wave theory without anisotropy. The long waves' speed in the slowest direction couldn't be settled.", "The remaining notes are on the crystal's structure and ground state.", "Without a U, the gap in r²SCAN of a compound with moments on an open d shell can be several times too narrow."]}, "run_times": {"this_property": ["r²SCAN single point, 12 runs (16 atoms, spin-polarised): from 22 s (30 k-points) to 34 s (36 k-points) on 4 vCPUs (Intel Xeon), summing to 5.5 min.", "r²SCAN single point, 4 runs (32 atoms, spin-polarised): from 5 s (18 k-points) to 18 s (24 k-points) on 16 vCPUs, summing to 47 s.", "UppASD, classical Heisenberg Monte Carlo temperature scan with the model's ground state and spin waves (2 spins and 8 couplings per cell, supercells of some thousands of spins): 17 s on 16 vCPUs (AMD EPYC).", "Together these used 39 vCPU-minutes."]}}